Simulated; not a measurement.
{"formula": "Cd2P3Cl", "space_group": "C2/c", "property": "band gap under pressure", "method": {"name": "r²SCAN, from cells of slightly less and more volume with the shape and atoms relaxed, at 0 K", "program": "dft", "known_error": "In our tests of r²SCAN on nine mostly stiff crystals without moments, the gap's dE/d ln V was on average 1.0 eV from the measured one and its dE/dP 7 meV per GPa, though a soft crystal's error per GPa can be many times that."}, "notes": ["The remaining notes are on the crystal's structure and ground state.", "The gap in r²SCAN is typically 20 to 30% too narrow, by our tests."], "caution": "Some of these results are doubtful; see the notes after them.", "structure": {"cell": {"a": 8.027, "b": 9.055, "c": 7.6, "beta": 100.58}, "sites": [["Cd", "8f", 0.2433, 0.1514, 0.2868], ["P", "4e", 0, 0.8038, 0.25], ["P", "8f", 0.1159, 0.0463, 0.9653], ["Cl", "4e", 0, 0.3636, 0.25]], "relaxed_in": "r²SCAN", "starting_structure": "a calculated one from the Materials Project"}, "values": {"gap_slope_with_pressure_meV_per_GPa": 9.8, "gap_slope_with_log_volume_eV": -0.47, "least_direct_gap_slope_with_log_volume_eV": null, "hydrostatic_bulk_modulus_GPa": 48.1}, "ground_state": {"method": "r²SCAN", "program": "dft", "energy_above_hull_meV_per_atom": 2, "band_gap_eV": 1.48, "magnetic_order": "none"}, "notes_on_the_results": {"notes": ["With 2% less and more volume (steps of 0.02 in ln V), and the shape and atoms relaxed, the pressure changes by +1.01 and −0.92 GPa, which is a bulk modulus of 48.1 GPa. Each 1% of volume changes a by 0.27%, b by 0.34% and c by 0.34%, and the angles too.", "The r²SCAN gap changes by +8 meV when squeezed and by −11 meV when stretched, so dE/d ln V is −0.47 eV and dE/dP is 9.8 meV per GPa.", "The least direct gap changes by 0 meV when squeezed and by −11 meV when stretched. Those make no single slope. The squeezed side alone gives a dE/d ln V of −0.02 eV and the stretched side −0.56, and neither counts as a result.", "A slope of under 1 eV in the volume is within the method's error, so even its sign is unsure."]}, "run_times": {"this_property": ["r²SCAN relaxation in a fixed cell, 7 runs (12 atoms, 144 k-points): from 7 s (2 steps) to 20 s (5 steps) on 16 vCPUs (AMD EPYC), summing to 1.8 min.", "r²SCAN single point with band energies, 3 runs (12 atoms, 36 k-points, bands at 62 k-points): 5 to 8 s each on 16 vCPUs (AMD EPYC), summing to 20 s.", "Together these used 34 vCPU-minutes."]}}